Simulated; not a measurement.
{"formula": "RbAgUTe3", "space_group": "Cmcm", "property": "effective masses", "method": {"name": "r²SCAN+rVV10 without spin–orbit coupling or phonons, as the bare bands' conductivity masses, averaged over each edge's carriers at 300 K", "program": "The DFT code and BoltzTraP2 26.3.1", "known_error": "We have no test on magnets or on bands as narrow as its holes', whose masses depend strongly on the functional, and whose real carriers often hop as small polarons."}, "notes": ["A carrier's mass is the harmonic mean over directions.", "The distance to the next band is the least at one k-point, among the states within 0.1 eV of the edge.", "The moments are held in their order, which a real crystal may have lost at 300 K. Another order, even of nearly the same energy, can halve or double a heavy mass.", "In reality an actinide's 5f bands are much changed by spin–orbit coupling and by correlation, which are left out, so the figures for any edge that is made of them are only a rough guide.", "The remaining notes are on the crystal's structure and ground state.", "A partly filled 5f shell has several states in r²SCAN, and a calculation can end in one that is up to 0.1 eV per atom above the lowest, with another gap and another ranking of the magnetic orders.", "The ground state's moments on uranium are the spins alone, without the orbital moments that spin–orbit coupling brings. The real moments on uranium, and their order, may be quite different, or they may vanish.", "With moments on an open 5f shell, the gap in r²SCAN+rVV10 was typically one to two thirds of HSE06's in our tests, both without spin–orbit coupling, which may narrow them.", "With spin–orbit coupling a gap in r²SCAN+rVV10 is usually too narrow, so it needn't be nearer the real one than the gap without.", "r²SCAN+rVV10 can choose the wrong magnetic order, or give one to a crystal that really has none."], "caution": "The crystal's structure or ground state is in some doubt; see the notes after the results.", "values": {"electron_mass_mₑ": 2.4, "electron_masses_by_direction_mₑ": {"along c": 1.6, "along a": 1.8, "along b": 42}, "electron_density_of_states_mass_mₑ": 3.5, "effective_density_of_conduction_states_at_300_K_per_cm3": 1.6e+20, "distance_to_the_next_conduction_band_of_its_spin_eV": 0.13, "hole_mass_mₑ": 3.8, "hole_masses_by_direction_mₑ": {"along c": 1.5, "along a": 12, "along b": 34}, "hole_density_of_states_mass_mₑ": 6.7, "effective_density_of_valence_states_at_300_K_per_cm3": 4.4e+20, "distance_to_the_next_valence_band_of_its_spin_eV": 0.0}, "structure": {"cell": {"a": 4.446, "b": 15.83, "c": 11.549}, "sites": [["Rb", "4c", 0, 0.2494, 0.25], ["Ag", "4c", 0, 0.5393, 0.25], ["U", "4a", 0, 0, 0], ["Te", "4c", 0, 0.9319, 0.25], ["Te", "8f", 0, 0.3679, 0.5473]], "relaxed_in": "r²SCAN+rVV10", "starting_structure": "a calculated one from the Open Quantum Materials Database"}, "ground_state": {"method": "r²SCAN+rVV10", "program": "dft", "energy_above_hull_meV_per_atom": 0, "magnetic_order": "antiferromagnetic"}, "notes_on_the_results": {"notes": ["The magnetic cell is twice as large as the crystal's primitive cell. That folds the bands, so the next band can be the same one, brought from another wavevector.", "The remaining notes are on the crystal's structure and ground state.", "The ground state's band edges weren't searched for again with spin–orbit coupling, so its gap with that may be too wide."]}, "run_times": {"this_property": ["r²SCAN+rVV10 single point with band energies, 7 runs (24 atoms, 60 k-points, spin-polarised): from 2.2 min (bands at 26 k-points) to 15 min (bands at 320 k-points) on 16 vCPUs, summing to 43 min.", "BoltzTraP2, band interpolation and Boltzmann transport (24 atoms, 20 bands, 542 irreducible k-points): 11 s on 4 vCPUs (AMD EPYC).", "Together these used 12 vCPU-hours."]}}